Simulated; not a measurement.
{"formula": "Na2C3O2", "space_group": "C2/c", "property": "electronic permittivity and Born charges", "method": {"name": "HSE06 perturbation theory, with the ions held, on the structure from r²SCAN", "program": "dft", "known_error": "In our tests of HSE06 on 19 crystals without moments, the electronic permittivity was typically 2% from the measured one, and at worst 35% too low."}, "notes": ["The indices and the reflectance, at normal incidence, hold well below the gap and above the vibrations, and the polarisability is by Clausius and Mossotti's relation. A single permittivity is a mean over directions, and the single index and the reflectance follow from the mean electronic permittivity. The principal indices are listed lowest first, and the birefringence is their spread.", "Tensors have x along a and y in the plane of a and b, and a Born tensor is that of the atom at its site's listed position, with a row for each direction of the field. An element's sites are numbered in the structure's order.", "The structure's stability wasn't tested in HSE06.", "The remaining notes are on the crystal's structure and ground state.", "The gap in r²SCAN is typically 20 to 30% too narrow, by our tests."], "structure": {"cell": {"a": 9.314, "b": 7.281, "c": 6.322, "beta": 119.44}, "sites": [["Na", "8f", 0.1858, 0.1211, 0.2333], ["C", "4e", 0, 0.495, 0.25], ["C", "4e", 0, 0.6949, 0.25], ["C", "4e", 0, 0.8647, 0.25], ["O", "8f", 0.1376, 0.4147, 0.3331]], "relaxed_in": "r²SCAN", "starting_structure": "a measured one from the Crystallography Open Database"}, "values": {"electronic_permittivity": 2.51, "refractive_index": 1.58, "principal_refractive_indices": [1.46, 1.554, 1.728], "birefringence": 0.268, "reflectance_below_the_gap": 0.051, "electronic_polarisability_Å3_per_formula_unit": 7.46, "electronic_permittivity_tensor": [[2.37, 0, 0.11], [0, 2.98, 0], [0.11, 0, 2.18]], "born_charges_e": [{"site": "Na", "mean": 1.12, "tensor": [[1.14, -0.09, 0.06], [0.04, 1.11, -0.19], [0.04, -0.08, 1.11]]}, {"site": "C1", "mean": 1.99, "tensor": [[2.39, 0, 0.77], [0, 2.64, 0], [0.76, 0, 0.94]]}, {"site": "C2", "mean": -0.75, "tensor": [[-0.44, 0, -0.09], [0, -1.57, 0], [-0.1, 0, -0.23]]}, {"site": "C3", "mean": -0.65, "tensor": [[-0.83, 0, 0.02], [0, -0.22, 0], [0.03, 0, -0.91]]}, {"site": "O", "mean": -1.42, "tensor": [[-1.7, 0.55, -0.41], [0.52, -1.53, 0.21], [-0.39, 0.21, -1.01]]}]}, "ground_state": {"method": "r²SCAN", "program": "dft", "energy_above_hull_meV_per_atom": 327, "magnetic_order": "none"}, "run_times": {"this_property": ["HSE06 single point (14 atoms, 18 k-points): 8 s on 16 vCPUs (AMD EPYC).", "HSE06 DFPT permittivity and Born charges with their ground state (14 atoms, 18 k-points, further k-points of its own for the field's response): 39 s on 16 vCPUs (AMD EPYC).", "Together these used 13 vCPU-minutes."]}}